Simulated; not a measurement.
{"formula": "V2Ir5Pd", "space_group": "Amm2", "property": "electric field gradients and quadrupole couplings", "method": {"name": "r²SCAN", "program": "our DFT code", "known_error": "These runs use's own PAW data, which differ from the ground state's."}, "notes": ["The gradients are for atoms at rest. Vzz is the tensor's principal value of largest size. A coupling is the size of eQVzz/h, for the isotope's tabulated quadrupole moment Q (Stone, IAEA, INDC(NDS)-0833, 2021). A site's number counts its element's sites in the structure's order.", "Spin–orbit coupling is left out, which can move the gradients at and beside Ir. In our tests it moved some heavy elements' by next to nothing, and Bi's in Bi₂Se₃ by over half."], "caution": "Some of these results are doubtful; see the notes after them.", "structure": {"cell": {"a": 4.33, "b": 5.453, "c": 9.38}, "sites": [["V", "2a", 0, 0, 0], ["V", "2b", 0.5, 0, 0.3244], ["Ir", "2a", 0, 0, 0.4939], ["Ir", "4d", 0, 0.2489, 0.2448], ["Ir", "4e", 0.5, 0.2494, 0.077], ["Pd", "2b", 0.5, 0, 0.83]], "relaxed_in": "r²SCAN", "starting_structure": "a calculated one from the Open Quantum Materials Database"}, "values": {"sites": {"V1": {"Vzz_1e21_V_per_m2": 1.35, "asymmetry": 0.27, "isotope": "51V", "quadrupole_coupling_size_MHz": 1.7, "highest_NQR_line_MHz": 0.362}, "V2": {"Vzz_1e21_V_per_m2": -2.77, "asymmetry": 0.75, "isotope": "51V", "quadrupole_coupling_size_MHz": 3.48, "highest_NQR_line_MHz": 0.701}, "Ir1": {"Vzz_1e21_V_per_m2": -5.81, "asymmetry": 0.78, "Vzz_axis": "along a", "isotope": "191Ir", "quadrupole_coupling_size_MHz": 115, "highest_NQR_line_MHz": 62.9}, "Ir2": {"Vzz_1e21_V_per_m2": 6.41, "asymmetry": 0.25, "Vzz_axis": "towards a neighbouring V", "isotope": "191Ir", "quadrupole_coupling_size_MHz": 126, "highest_NQR_line_MHz": 63.9}, "Ir3": {"Vzz_1e21_V_per_m2": 10.2, "asymmetry": 0.91, "Vzz_axis": "at 70° to its shortest bond (to V)", "isotope": "191Ir", "quadrupole_coupling_size_MHz": 201, "highest_NQR_line_MHz": 113}, "Pd": {"Vzz_1e21_V_per_m2": -2.01, "asymmetry": 0.88, "isotope": "105Pd", "quadrupole_coupling_size_MHz": 32.1, "highest_NQR_line_MHz": 8.67}}}, "ground_state": {"method": "r²SCAN", "program": "our DFT code", "energy_above_hull_meV_per_atom": 56, "magnetic_order": "none"}, "notes_on_the_results": {"notes": ["By Löwdin's projections in our DFT code, Ir1's d orbitals hold 7.87 electrons, and dxy + dx²−y² − (dxz + dyz)/2 − dz² is +0.01, with z along the axis of Vzz; Ir2's d orbitals hold 7.92 electrons, and dxy + dx²−y² − (dxz + dyz)/2 − dz² is −0.01, with z along the axis of Vzz; Ir3's d orbitals hold 7.90 electrons, and dxy + dx²−y² − (dxz + dyz)/2 − dz² is −0.05, with z along the axis of Vzz. These counts move charge from anions to cations, so they compare only between sites with like neighbours, and to about 0.03 electron. A positive imbalance makes Vzz more positive, but uneven p orbitals, which aren't counted, often outweigh it.", "The gradient at Pd is what is left of large parts that cancel. In our repeats of gradients over 0.3 × 10²¹ V/m² that passed our other checks, our DFT code's and VASP's sizes differed by over a quarter at 3 of 36 sites of Pd.", "The gradient at Ir1, Ir2 and Ir3 is less sure than the known error says.", "At V1, V2 and Pd, a coarser mesh of k-points may change the gradient by up to a quarter, or by 0.04 × 10²¹ V/m² where it is small.", "Where the asymmetry is near 1, Vzz's sign and axis say little."]}, "run_times": {"this_property": ["Our DFT code, r²SCAN single point with electric field gradients (8 atoms, 3,510 k-points): 5.0 min on 4 vCPUs (Intel Xeon).", "Our DFT code, r²SCAN single point with electric field gradients on a coarser k-mesh as a check (8 atoms, 1,728 k-points): 2.9 min on 4 vCPUs (Intel Xeon).", "Our DFT code, r²SCAN single point (8 atoms, 864 k-points): 1.7 min on 4 vCPUs (Intel Xeon).", "Together these used 39 vCPU-minutes."]}}